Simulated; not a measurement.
{"formula": "NiAsP", "space_group": "P2_1/c", "property": "electric field gradients and quadrupole couplings", "method": {"name": "r²SCAN", "program": "our DFT code", "known_error": "In our tests on 74 crystals, 83 quadrupole couplings of various elements lay typically 10% from the measured ones, and within 25% four times in five, though small ones can be far off."}, "notes": ["The gradients are for atoms at rest. Vzz is the tensor's principal value of largest size. A coupling is the size of eQVzz/h, for the isotope's tabulated quadrupole moment Q (Stone, IAEA, INDC(NDS)-0833, 2021).", "The gradient at Ni is less sure than the known error says. In our repeats of gradients over 0.3 × 10²¹ V/m² that passed our other checks, our DFT code's and VASP's sizes differed by over a quarter at 17 of 48 sites of Ni and 12 of 44 of Ir, against 4% of all others."], "caution": "Some of these results are doubtful; see the notes after them.", "values": {"sites": {"Ni": {"Vzz_1e21_V_per_m2": 0.97, "asymmetry": 0.21, "isotope": "61Ni", "quadrupole_coupling_size_MHz": 3.81, "highest_NQR_line_MHz": 1.92}, "As": {"Vzz_1e21_V_per_m2": 6.07, "asymmetry": 0.34, "Vzz_axis": "towards a neighbouring P", "isotope": "75As", "quadrupole_coupling_size_MHz": 45.7, "highest_NQR_line_MHz": 23.3}, "P": {"Vzz_1e21_V_per_m2": 3.42, "asymmetry": 0.06}}}, "structure": {"cell": {"a": 5.754, "b": 5.609, "c": 5.748, "beta": 104.4}, "sites": [["Ni", "4e", 0.2372, 0.01, 0.2452], ["As", "4e", 0.3482, 0.6247, 0.1518], ["P", "4e", 0.1443, 0.1264, 0.8555]], "relaxed_in": "r²SCAN", "starting_structure": "a calculated one from the Alexandria database"}, "ground_state": {"method": "r²SCAN", "program": "our DFT code", "energy_above_hull_meV_per_atom": 17, "magnetic_order": "none"}, "notes_on_the_results": {"notes": ["By Löwdin's projections, As's p orbital along the axis of Vzz holds 1.02 electrons, and the two across it 1.22 each on average. These counts move charge from anions to cations, so they compare only between sites with like neighbours, and to about 0.03 electron. In our tests an imbalance of under 0.2 electron followed the gradient poorly.", "At Ni and P, a coarser mesh of k-points may change the gradient by up to a quarter, or by 0.04 × 10²¹ V/m² where it is small."]}, "run_times": {"this_property": ["Our DFT code, r²SCAN single point with electric field gradients, 2 runs (12 atoms): 12 s (490 k-points) and 24 s (1,078 k-points) on 16 vCPUs (AMD EPYC).", "Our DFT code, r²SCAN single point (12 atoms, 490 k-points): 22 s on 16 vCPUs (AMD EPYC).", "Together these used 15 vCPU-minutes."]}}